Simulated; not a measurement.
{"formula": "ZnAl2I8", "space_group": "C2/m", "property": "orbital make-up of the electronic states", "method": {"name": "r²SCAN+rVV10, with Löwdin's projections of the states", "program": "our DFT code", "known_error": "In our tests on 61 crystals, our DFT code and VASP agreed within 0.05 eV on a centre and 1 point on a share nine times in ten, but another choice of orbitals often changes a share by 10 to 60% of itself, and typically moves a centre by 0.1 eV, or by 0.3 for an early metal's d and 0.7 for a metal's p."}, "notes": ["Our DFT code projects the states on free atoms' orbitals, made orthogonal by Löwdin's method, and our own script averages over energy, so counts and shares are approximate.", "A shell's centre is the mean energy of the middle 80% of its filled states, over all its element's atoms, and its marks are the means around their 10% and 90% points. Its count includes its share of the bonds, so a formally empty shell has one too.", "In our tests against measurement (in arXiv:1505.05245 and arXiv:2007.11150), r²SCAN put the d states of Zn and Cd 1.6 to 3.2 eV too high.", "Energies are from the valence-band top, and states are counted down to −17 eV. A shell may have gaps between its marks, so its centre is a mean and needn't be a level. Weight in a distant band can pull a mark far out, and the centre too.", "The shares of the highest filled and the lowest empty state are means over any states that are degenerate with them. Those within 0.3 eV can differ, since a flatter band nearby can outweigh that state.", "These states are calculated without spin–orbit coupling, which would split I 5p.", "The remaining notes are on the crystal's structure and ground state.", "The gap of a halide in r²SCAN+rVV10 is typically 25 to 35% too narrow, by our tests.", "With spin–orbit coupling a gap in r²SCAN+rVV10 is usually too narrow, so it needn't be nearer the real one than the gap without."], "caution": "Some of these results are doubtful; see the notes after them.", "structure": {"cell": {"a": 14.41, "b": 8.656, "c": 6.799, "beta": 90.86}, "sites": [["Zn", "2a", 0, 0, 0], ["Al", "4i", 0.1743, 0, 0.6175], ["I", "4i", 0.1735, 0, 0.243], ["I", "4i", 0.3406, 0, 0.7287], ["I", "8j", 0.0817, 0.2274, 0.763]], "relaxed_in": "r²SCAN+rVV10", "starting_structure": "a calculated one from the Alexandria database"}, "values": {"filled_shells": {"Zn 3d": {"electrons_per_atom": 10.0, "centre_eV": -6.43, "lower_mark_eV": -6.5, "upper_mark_eV": -6.4}, "Al 3p": {"electrons_per_atom": 1.8, "centre_eV": null, "lower_mark_eV": null, "upper_mark_eV": -1.8}, "I 5p": {"electrons_per_atom": 5.3, "centre_eV": -1.55, "lower_mark_eV": -3.8, "upper_mark_eV": -0.3}}, "shares_within_0.3_eV_of_the_valence_band_top_percent": {"I 5p": 98, "Al 3p": 1, "the rest": 1}, "shares_within_0.3_eV_of_the_conduction_band_bottom_percent": {"I 5p": 34, "Al 3p": 6, "the rest": 60}, "shares_of_the_highest_filled_state_percent": {"I 5p": 99, "the rest": 1}, "shares_of_the_lowest_empty_state_percent": {"I 5p": 35, "Al 3p": 2, "the rest": 63}}, "ground_state": {"method": "r²SCAN+rVV10", "program": "our DFT code", "energy_above_hull_meV_per_atom": 27, "magnetic_order": "none"}, "notes_on_the_results": {"notes": ["Part of Al 3p lies far down, among the s bands, which pull its lower mark down to −12.0 eV, and can pull its centre too, which comes out at −5.44 eV, so neither is given as a value.", "The rest of the states lies in shells that aren't named, such as most elements' outer s, or in no orbital, as between the atoms. At the conduction-band bottom it is so large that the named shells are a poor description. Most metals' empty p shells aren't projected on, so their neighbours' counts and shares take in part of that weight.", "The remaining notes are on the crystal's structure and ground state.", "The crystal's relaxation moved far from the starting structure."]}, "run_times": {"this_property": ["Our DFT code, r²SCAN+rVV10 single point with density of states (11 atoms, 4×4×4 k-mesh, 8×8×8 k-mesh for the density of states): 58 s on 16 vCPUs (Intel Xeon)."]}}